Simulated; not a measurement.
{"material": "amorphous Si₆₁Y₃₉ oxide", "nominal_atomic_percent": {"O": 64.35, "Si": 21.75, "Y": 13.9}, "how_its_cells_were_made": "The learned potential PET-MAD-S 1.6 cooled 6 melts of about 101 atoms (starting temperature 3900 to 4200 K) at 86 to 92 K/ps, with its pressure corrected to DFT's, to 45% of their starting temperature, and then to 300 K in a few ps. VASP, in r²SCAN+rVV10 without spin, then relaxed each glass's atoms and volume at 0 K. Springs kept the hot anions from pairing. So fast a quench leaves more disorder than a real glass has, and the composition may really crystallise or unmix.", "cell": "Number 1 of 6. One cell's values scatter about the glass's.", "atoms_in_the_cell": {"O": 65, "Si": 22, "Y": 14}, "structure": {"method": "A learned potential's quench, last relaxed in r²SCAN+rVV10 by our DFT code.", "cubic_cell_side_angstrom": 11.099, "positions_angstrom": {"O": [[8.59, 8.46, 5.5], [1.74, 3.59, 5.62], [4.21, 1.04, 10.84], [5.64, 9.3, 0.47], [6.58, 5.01, 4.02], [2.23, 10.81, 6.11], [4.94, 5.81, 5.93], [4.6, 10.49, 2.63], [5.87, 1.66, 3.0], [6.13, 3.75, 1.3], [0.71, 1.26, 4.8], [3.98, 3.99, 7.98], [5.58, 11.01, 5.08], [1.93, 6.65, 1.53], [3.2, 3.65, 1.41], [8.04, 5.51, 0.94], [6.97, 9.79, 8.94], [0.98, 4.48, 0.46], [0.05, 7.59, 4.92], [9.54, 10.17, 9.96], [6.43, 7.39, 7.52], [1.69, 0.7, 0.6], [7.91, 4.56, 7.5], [4.27, 8.33, 6.25], [1.89, 8.8, 8.35], [6.62, 8.81, 2.88], [4.12, 7.97, 2.25], [7.04, 1.31, 0.58], [6.96, 4.34, 9.92], [0.35, 2.29, 2.15], [8.45, 10.63, 3.53], [5.38, 3.3, 5.8], [9.96, 3.64, 4.28], [10.79, 1.22, 7.88], [10.58, 5.88, 9.72], [1.34, 4.87, 3.2], [10.28, 0.22, 1.23], [10.89, 8.76, 0.69], [9.53, 8.25, 8.03], [8.77, 10.53, 7.58], [2.29, 2.66, 10.07], [0.06, 3.6, 8.4], [4.23, 6.6, 8.38], [10.41, 5.88, 1.97], [9.07, 1.03, 5.71], [10.78, 1.99, 10.52], [6.25, 2.53, 8.2], [10.93, 10.29, 6.07], [2.67, 9.21, 10.94], [9.17, 8.09, 2.99], [8.41, 9.54, 1.07], [2.28, 0.15, 9.2], [10.73, 5.94, 7.12], [9.12, 6.11, 4.82], [8.21, 2.68, 2.49], [3.51, 1.27, 4.14], [8.07, 7.87, 9.93], [1.24, 9.94, 3.63], [1.81, 5.52, 8.27], [3.3, 5.05, 10.33], [4.01, 1.54, 7.25], [4.35, 9.66, 8.95], [8.72, 2.53, 9.0], [4.03, 4.52, 3.81], [5.6, 6.13, 0.27]], "Si": [[5.23, 9.11, 2.03], [9.92, 0.28, 6.85], [2.44, 3.9, 0.03], [0.85, 5.46, 1.79], [0.24, 1.4, 0.84], [8.14, 9.32, 2.64], [8.56, 9.27, 8.94], [7.48, 3.53, 8.62], [4.96, 7.06, 6.91], [9.85, 9.96, 0.43], [3.35, 5.27, 8.73], [10.31, 2.35, 9.03], [2.76, 9.63, 9.42], [5.27, 4.63, 4.84], [0.21, 5.24, 8.48], [6.79, 2.29, 1.81], [2.7, 1.11, 10.46], [4.89, 0.59, 3.72], [1.1, 10.79, 4.95], [4.93, 2.85, 7.28], [9.58, 7.64, 4.5], [6.69, 4.92, 0.3]], "Y": [[1.83, 1.94, 6.84], [4.07, 5.73, 1.95], [2.31, 2.91, 3.48], [6.0, 0.07, 10.39], [5.86, 7.91, 9.79], [0.35, 8.23, 7.07], [8.51, 4.8, 3.08], [1.89, 8.83, 1.77], [7.63, 10.41, 5.54], [9.57, 6.9, 0.17], [8.39, 6.55, 7.0], [4.17, 10.37, 6.78], [0.2, 5.05, 5.06], [9.8, 1.64, 3.61]]}}, "density": {"method": "The volume that VASP's r²SCAN+rVV10 gave after the learned potential's quench.", "known_error": "It was 4% from the measured density (root mean square) in 45 oxide glasses and dense films.", "g_per_cm3": 3.53}, "thermal_conductivity": {"method": "Calculated by the harmonic theory of Allen and Feldman, in r²SCAN+rVV10 without spin, by our plane-wave PAW DFT code. That relaxed the cell's atoms again at its volume, to 0.003 eV/Å, and found its force constants by perturbation theory, at 500 eV and Γ. They were interpolated to 4×4×4 wavevectors, with the long-ranged forces of the Born charges. A mode's diffusivity sums its couplings to the others by the heat flux, and we gave that sum's delta function a Gaussian's standard deviation of 1.3 meV, which is four spacings of the lower half of the modes. The modes have Bose–Einstein statistics, and the structure is frozen at every temperature. Anharmonicity, the long free paths of sound waves, any electrons' heat and a film's interfaces are left out.", "known_error": "It usually reads low, and it failed its check on films. For about 55 bulk oxide glasses at room temperature, it gave a median 0.8 of the measured value, and 0.65 to 1.1 for eight in ten. About a quarter of those were measured as diffusivities, which we multiplied by our own heat capacities. For 19 oxide and nitride films the median was 0.8 too, but that range was 0.5 to 1.6, and it predicted the changes between one laboratory's films no better than assuming none. In–Zn and In–Ga–Zn oxides read 0.45 to 0.75, and no oxide of Hf or Zr could be checked. Other temperatures are nearly unchecked, and the cold values can be much lower still, as Si₃N₄'s was at 100 K.", "at_300_k_w_per_m_k": 0.769, "along_x_y_and_z_at_300_k_w_per_m_k": [0.824, 0.705, 0.78], "by_temperature_w_per_m_k": {"100 K": 0.439, "150 K": 0.572, "200 K": 0.66, "250 K": 0.723, "300 K": 0.769, "400 K": 0.834, "500 K": 0.875, "600 K": 0.901}}, "dielectric_response": {"method": "Perturbation theory in r²SCAN+rVV10 by our DFT code, on a shifted 2×2×2 mesh, with the ions' part from the harmonic modes at Γ. One soft mode can dominate that part in a cell.", "known_error": "These weren't themselves checked against measurements. In 356 oxide cells both constants were a median 2% above those of a method in VASP, whose static constant erred by about 25% against measured oxides. That one was 1.6 to 1.8 times too high for five of nine films with much La or Zr, and only 0.4 to 0.6 of the four highest measured constants, those of Nb₂O₅, SrTa₂O₆, LaLuO₃ and a bismuth borate.", "electronic_dielectric_constant": 2.86, "static_dielectric_constant": 9.48, "mean_born_charges_e": {"O": -1.9, "Si": 3.3, "Y": 3.65}}, "run_times": ["r²SCAN+rVV10 relaxation, perturbation theory with a field and Allen–Feldman sums in our DFT code (101 atoms): 465 s on 16 vCPUs (AMD EPYC)."]}